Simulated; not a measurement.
{"formula": "ScCoSb", "space_group": "F-43m", "property": "magnetocrystalline anisotropy and orbital moments", "method": {"name": "r²SCAN with spin–orbit coupling, in the projected form, by second variation, summed by tetrahedra", "program": "dft", "known_error": "On 20 ferromagnetic metals in our tests, given their measured structures and orders, it had the measured easy direction for 16 and the anisotropy constant within a factor of two for 10, but another order can reverse its sign. r²SCAN has no unique form for spins that can tilt. On 60 random magnets with small cells, in the DFT code but with smearing, older PAW data and coarser k-meshes, the spin–orbit part in its multicollinear form, which we trust less, differed from the projected form's by a median of 21%, and had the other sign for 6. In the projected form, second variation came within 10% of self-consistent runs for 56 of the 58 of those that had both."}, "notes": ["The anisotropy is for 0 K, and includes the dipolar energy. We haven't tested the orbital moments against measurements.", "The remaining notes are on the crystal's structure and ground state.", "r²SCAN puts the magnetic metals Cr, Fe and Co too low in energy beside many of their compounds, so one that has been made can seem unstable, most of all where that element is among its competing phases.", "r²SCAN can give a metal moments that are too large, or that the real one lacks, and can choose the wrong order."], "caution": "The crystal's structure or ground state is in some doubt; see the notes after the results.", "structure": {"cell": {"a": 6.1}, "sites": [["Sc", "4a", 0, 0, 0], ["Co", "4c", 0.25, 0.25, 0.25], ["Sb", "4b", 0.5, 0.5, 0.5]], "relaxed_in": "r²SCAN", "starting_structure": "a calculated one from the Open Quantum Materials Database"}, "values": {"anisotropy_constant_MJ_per_m3": -0.45, "anisotropy_energy_meV_per_magnetic_atom": -0.16, "easy_plane_at_right_angles_to": "c", "direction_is_clear_of_the_k_point_error": true, "orbital_moments_μB": {"spins along c": {"Co": 0.074}, "spins along a": {"Co": 0.06}}}, "ground_state": {"method": "r²SCAN", "program": "dft", "energy_above_hull_meV_per_atom": 129, "magnetic_order": "antiferromagnetic"}, "notes_on_the_results": {"notes": ["In the calculated order, spins are opposed in 2/3 of the Co–Co pairs at 4.31 Å and in none at 6.10 Å. The real crystal's pattern can be another.", "Spin–orbit coupling is added to the collinear state by second variation. In r²SCAN the spin moments within atomic spheres are Co ±0.98 μB.", "The spins lie in the plane at right angles to c. Along c they cost 0.160 meV per magnetic atom more, so K = −0.45 MJ/m³, to within about 0.03 from the k-points and how they are summed. The order has less symmetry than the crystal, and this is for the domain whose spins are reversed by the shortest step along [011] and kept by that along [110].", "In meV per magnetic atom, the energy along a less that along c is made of −0.149 from spin–orbit coupling in second variation with smearing, −0.009 from removing the smearing and −0.002 from the dipolar fields between the atoms (without a sample's shape). Half the change in each element's spin–orbit energy is Sc −0.001, Co −0.097, Sb −0.047. That splits what two elements cause together equally between them, and would add up to the first part if second order were exact.", "Orbital moments are means over a site's atoms, projected on orthogonalised (Löwdin) atomic orbitals, in second variation, and positive where parallel to the atom's spin.", "The dipolar part is summed over the spin density of the run without spin–orbit coupling. It leaves out each atom's field on itself, taking an atom to be all the points that lie nearest to it.", "In its projected form, r²SCAN sees the spin density only along the direction that is being tested, so a tilt of the spins away from that direction has no exchange field.", "The finest k-mesh has 3,456 points. The directions' energies are summed on it by tetrahedra, which have no smearing but converge more slowly with the k-mesh. The density, the spin and orbital moments and the elements' shares have a Gaussian smearing of 0.1 eV. The PAW data and the cutoff, of 561 eV, are the defaults of the DFT code.", "The remaining notes are on the crystal's structure and ground state.", "Another structure of this formula, one built by analogy with a form of ScCoP, in space group Pnma, lies 31 meV per atom below the crystal."]}, "run_times": {"this_property": ["r²SCAN single point (6 atoms, 432 k-points, spin-polarised): 93 s on 4 vCPUs (Intel Xeon).", "NumPy and SciPy, dipolar sum over the spin density: 8 s on 4 vCPUs (Intel Xeon).", "r²SCAN single point with force-theorem magnetic anisotropy, continued from the converged state (6 atoms, 432 k-points, 3,456-point k-mesh for the non-self-consistent bands, spin-polarised): 7.0 min on 4 vCPUs (Intel Xeon).", "Together these used 35 vCPU-minutes."]}}